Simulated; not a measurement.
{"formula": "BaHI", "space_group": "P4/nmm", "property": "Seebeck coefficient against doping and temperature", "of": {"carriers": "electrons"}, "method": {"name": "Boltzmann equation at a constant relaxation time, on r²SCAN's bands with spin–orbit coupling and without rVV10", "program": "The DFT code and BoltzTraP2 26.3.1", "known_error": "In our only tests with gaps over 1 eV in r²SCAN, on three oxides and TiCoSb, whose gaps reach 2.2 eV, it fell short of all 14 measured coefficients, typically by a third."}, "notes": ["BoltzTraP2 interpolated the bands from 102 k-points that symmetry leaves distinct, and misses further points near the edges by about 1 meV.", "Each mass is that of one parabolic band with as many electrons and the same conductivity or Seebeck coefficient.", "The values without an axis are for grains of all orientations side by side.", "While one sign of carrier conducts, the coefficient depends on how the relaxation time changes with energy, and not on its length. The second set of values has scattering in proportion to the density of states, which in doped crystals missed measurements by more, nearly always falling short, and sometimes had the wrong sign.", "The highest power factor is sought among the dopings of 10¹⁷ to 10²¹ per cm³ that give the coefficient the carriers' own sign, and leave the Fermi level within 0.5 eV of the gap.", "Doping only moves the Fermi level in the static crystal's bands, which is crude at 10²¹ per cm³. Phonon drag and polarons are left out, and whether the crystal can be so doped or so heated isn't calculated.", "The remaining notes are on the crystal's structure and ground state.", "The gap in r²SCAN+rVV10 is typically 20 to 30% too narrow, by our tests."], "caution": "Some of these results are doubtful; see the notes after them.", "structure": {"origin_choice": 2, "cell": {"a": 4.713, "c": 7.689}, "sites": [["Ba", "2c", 0.25, 0.25, 0.1731], ["H", "2a", 0.75, 0.25, 0], ["I", "2c", 0.25, 0.25, 0.6591]], "relaxed_in": "r²SCAN+rVV10", "starting_structure": "a measured one from the Crystallography Open Database"}, "values": {"net_doping_per_cm3": [1e+18, 1e+19, 1e+20, 1e+21], "seebeck_coefficient_microvolt_per_K": {"300 K": [-406, -215, -69, null], "600 K": [-496, -301, -127, null], "900 K": [-552, -355, -172, null]}, "seebeck_coefficient_with_scattering_by_density_of_states_microvolt_per_K": {"300 K": [-357, -172, -43, null], "600 K": [-447, -253, -87, null], "900 K": [-498, -302, -122, null]}, "seebeck_coefficient_by_axis_microvolt_per_K": {"a": {"300 K": [-406, -215, -70, null], "600 K": [-498, -302, -128, null], "900 K": [-554, -357, -174, null]}, "c": {"300 K": [-404, -213, -66, null], "600 K": [-491, -296, -120, null], "900 K": [-543, -346, -162, null]}}, "conductivity_over_relaxation_time_1e18_per_ohm_m_s": {"300 K": [0.058, 0.58, 5.6, null], "600 K": [0.056, 0.56, 5.4, null], "900 K": [0.054, 0.54, 5.3, null]}, "conductivity_over_relaxation_time_by_axis_1e18_per_ohm_m_s": {"a": {"300 K": [0.07, 0.7, 6.8, null], "600 K": [0.069, 0.69, 6.7, null], "900 K": [0.067, 0.67, 6.5, null]}, "c": {"300 K": [0.033, 0.33, 3.1, null], "600 K": [0.031, 0.31, 2.9, null], "900 K": [0.029, 0.29, 2.7, null]}}, "fermi_level_above_the_conduction_band_bottom_eV": {"300 K": [-0.06, 0.01, 0.15, null], "600 K": [-0.17, -0.04, 0.13, null], "900 K": [-0.3, -0.12, 0.1, null]}, "conductivity_mass_in_electron_masses": {"300 K": [0.49, 0.49, 0.51, null], "600 K": [0.5, 0.5, 0.52, null], "900 K": [0.52, 0.52, 0.54, null]}, "seebeck_mass_in_electron_masses": {"300 K": [0.51, 0.51, 0.51, null], "600 K": [0.51, 0.51, 0.52, null], "900 K": [0.52, 0.53, 0.54, null]}, "highest_power_factor_over_relaxation_time_1e10_W_per_m_K2_s": {"300 K": 3.1, "600 K": 8.8, "900 K": 17}, "doping_at_that_power_factor_per_cm3": {"300 K": 3e+19, "600 K": 1e+20, "900 K": 2e+20}, "seebeck_coefficient_at_that_power_factor_microvolt_per_K": {"300 K": -129, "600 K": -129, "900 K": -119}, "gap_of_these_bands_eV": 3.01}, "ground_state": {"method": "r²SCAN+rVV10", "program": "dft", "energy_above_hull_meV_per_atom": 0, "magnetic_order": "none"}, "notes_on_the_results": {"notes": ["The bands have a gap of 3.01 eV, against a gap of 3.10 eV without spin–orbit coupling.", "Within 0.3 eV of their bottom, the conduction bands have minima at Z (one valley). Valleys with a barrier of under 15 meV between them count as one.", "A null Seebeck coefficient at one doping is where the Fermi level would lie over 0.5 eV beyond the gap, which wasn't calculated."]}, "run_times": {"this_property": ["r²SCAN single point, 2 runs (6 atoms): 5 s (75 k-points) and 5 s (216 k-points) on 4 vCPUs (AMD EPYC).", "r²SCAN single point with band energies, 3 runs (6 atoms, 75 k-points): from 3 s (bands at 18 k-points) to 5 s (bands at 5 k-points) on 4 vCPUs (AMD EPYC), summing to 13 s.", "r²SCAN+SOC single point with band energies, 2 runs (6 atoms, 75 k-points): 7 s (bands at 32 k-points) and 12 s (bands at 79 k-points) on 16 vCPUs (AMD EPYC).", "r²SCAN+SOC single point with band energies (6 atoms, 75 k-points, bands at 19 k-points): 13 s on 4 vCPUs (AMD EPYC).", "BoltzTraP2, band interpolation and Boltzmann transport (6 atoms, 7 bands, 102 irreducible k-points): 4 s on 4 vCPUs (Intel Xeon).", "BoltzTraP2, band interpolation and search for valleys (6 atoms, 7 bands, 102 irreducible k-points): 2 s on 4 vCPUs (Intel Xeon).", "Together these used 7.9 vCPU-minutes."]}}